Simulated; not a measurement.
{"formula": "HfTiC2", "space_group": "R-3m", "property": "electric field gradients and quadrupole couplings", "method": {"name": "r²SCAN", "program": "dft", "known_error": "In our tests on 74 crystals, 83 quadrupole couplings of various elements lay typically 10% from the measured ones, and within 25% four times in five, though small ones can be far off."}, "notes": ["The gradients are for atoms at rest. Vzz is the tensor's principal value of largest size. A coupling is the size of eQVzz/h, for the isotope's tabulated quadrupole moment Q (Stone, IAEA, INDC(NDS)-0833, 2021).", "Spin–orbit coupling is left out, which can move the gradients at and beside Hf. In our tests it moved some heavy elements' by next to nothing, and Bi's in Bi₂Se₃ by over half."], "caution": "Some of these results are doubtful; see the notes after them.", "structure": {"cell": {"a": 3.182, "c": 15.513}, "sites": [["Hf", "3a", 0, 0, 0], ["Ti", "3b", 0, 0, 0.5], ["C", "6c", 0, 0, 0.246]], "relaxed_in": "r²SCAN", "starting_structure": "a calculated one from the Materials Project"}, "values": {"sites": {"Hf": {"Vzz_1e21_V_per_m2": 2.19, "asymmetry": 0.0, "isotope": "177Hf", "quadrupole_coupling_size_MHz": 178, "highest_NQR_line_MHz": 38.2}, "Ti": {"Vzz_1e21_V_per_m2": -0.39, "asymmetry": 0.0, "Vzz_axis": "along c", "isotope": "49Ti", "quadrupole_coupling_size_MHz": 2.34, "highest_NQR_line_MHz": 0.502}, "C": {"Vzz_1e21_V_per_m2": 0.06, "asymmetry": 0.0}}}, "ground_state": {"method": "r²SCAN", "program": "dft", "energy_above_hull_meV_per_atom": 47, "magnetic_order": "none"}, "notes_on_the_results": {"notes": ["At Hf and C, a coarser mesh of k-points may change the gradient by up to a quarter, or by 0.04 × 10²¹ V/m² where it is small."]}, "run_times": {"this_property": ["r²SCAN single point with electric field gradients (4 atoms, 23,328 k-points): 10 s on 16 vCPUs (AMD EPYC).", "r²SCAN single point with electric field gradients (4 atoms, 8,788 k-points): 14 s on 4 vCPUs (AMD EPYC).", "Together these used 3.6 vCPU-minutes."]}}